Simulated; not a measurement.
{"formula": "LuBi2O4Br", "space_group": "P4/mmm", "property": "lattice thermal conductivity", "of": {"temperature_K": 300}, "method": {"name": "the phonons' Boltzmann equation with three-phonon, four-phonon and isotope scattering, and wave-like tunnelling between branches, on forces from r²SCAN", "program": "The DFT code, phono3py 4.13 and FourPhonon 1.3, with our own scripts for the force constants", "known_error": "In our test of r²SCAN near 300 K on 44 crystals that are bonded in three dimensions, it lay typically 13% above single crystals' measured values and 50% above polycrystals', and one in ten was off by a factor of 2."}, "notes": ["The conductivity is a mean over directions, for the perfect lattice as it is at 0 K, whether or not that survives to this temperature.", "The force constants were fitted to the forces in 90 randomly displaced supercells, with Born charges found by perturbation theory with r²SCAN.", "The strongest bonds set the cubic forces' share, which says little of a loosely held atom.", "The carriers' medians are weighted by the heat that each mode carries, and that of the free path needn't be the product of the other two. These medians follow whichever modes still carry the heat, so more scattering can raise them.", "The carriers' speed along a direction is only its part that way, and the figures that name no direction are of the mean.", "Branches are counted from the lowest at each wavevector.", "The phonons' mesh has 1,125 wavevectors, and a listed mode's share of the heat is that of all its equivalent wavevectors together. The modes nearest Γ also stand for the longer waves that the mesh misses, so their shares, and those of the lowest frequencies, depend on the mesh.", "Tunnelling between branches is in the conductivity, and is left out of the shares of the heat and of the medians.", "Wavevectors q are in the reciprocal axes of the conventional cell.", "The vibrations are calculated without spin–orbit coupling, which can shift them with such heavy atoms.", "The remaining notes are on the crystal's structure and ground state.", "The gap in r²SCAN is typically 20 to 30% too narrow, by our tests.", "With spin–orbit coupling a gap in r²SCAN is usually too narrow, so it needn't be nearer the real one than the gap without."], "caution": "Some of these results are doubtful; see the notes after them.", "structure": {"cell": {"a": 3.848, "c": 9.24}, "sites": [["Lu", "1a", 0, 0, 0], ["Bi", "2h", 0.5, 0.5, 0.2662], ["O", "4i", 0, 0.5, 0.1453], ["Br", "1b", 0, 0, 0.5]], "relaxed_in": "r²SCAN", "starting_structure": "a measured one from the Crystallography Open Database"}, "values": {"conductivity_W_per_m_K": 6.1, "conductivity_by_axis_W_per_m_K": {"a": 8.4, "b": 8.4, "c": 1.3}, "isotopically_pure_conductivity_W_per_m_K": 6.1, "conductivity_in_100_nm_grains_W_per_m_K": 4.4, "conductivity_by_axis_within_one_100_nm_grain_W_per_m_K": {"a": 6.2, "b": 6.2, "c": 0.82}, "frequency_below_which_heat_is_carried_in_100_nm_grains_cm-1": {"50%": 71, "90%": 325}, "percent_of_heat_by_the_lowest_three_branches_in_100_nm_grains": 53, "lattice_thermal_diffusivity_mm2_per_s": 2.9, "isochoric_heat_capacity_MJ_per_m3_K": 2.07, "heat_carriers": {"median_free_path_nm": 29, "median_speed_km_per_s": 2.0, "median_lifetime_ps": 14, "percent_of_heat_capacity_that_carries_half_the_heat": 2.4}, "heat_carriers_along_the_best_direction": {"median_speed_km_per_s": 1.9, "median_lifetime_ps": 14, "percent_of_heat_capacity_that_carries_half_the_heat": 1.6}, "heat_carriers_along_the_worst_direction": {"median_speed_km_per_s": 1.2, "median_lifetime_ps": 32, "percent_of_heat_capacity_that_carries_half_the_heat": 0.16}, "frequency_below_which_heat_is_carried_cm-1": {"50%": 57, "90%": 294}, "percent_of_heat_by_frequency_cm-1": {"0 to 50": 46, "50 to 100": 32, "100 to 150": 8, "150 to 200": 1, "200 to 250": 1, "250 to 300": 3, "300 to 350": 5, "over 350": 5}, "percent_of_heat_by_branch": {"1": 17, "2": 27, "3": 20, "4": 4, "5": 4, "6": 2, "7 to 24": 25}, "modes_that_carry_the_most_heat": [{"branch": 2, "at": "q = (1/15, 0, 0)", "equivalent_wavevectors": 4, "frequency_cm-1": 18, "speed_km_per_s": 3.0, "lifetime_ps": 130, "percent_of_heat": 3.5}, {"branch": 3, "at": "q = (1/15, 1/15, 1/5)", "equivalent_wavevectors": 8, "frequency_cm-1": 42, "speed_km_per_s": 4.1, "lifetime_ps": 29, "percent_of_heat": 2.6}, {"branch": 3, "at": "q = (1/15, 0, 0)", "equivalent_wavevectors": 4, "frequency_cm-1": 25, "speed_km_per_s": 4.3, "lifetime_ps": 43, "percent_of_heat": 2.4}, {"branch": 1, "at": "q = (1/15, 0, 1/5)", "equivalent_wavevectors": 8, "frequency_cm-1": 20, "speed_km_per_s": 2.0, "lifetime_ps": 92, "percent_of_heat": 2.3}, {"branch": 3, "at": "q = (1/15, 1/15, 0)", "equivalent_wavevectors": 4, "frequency_cm-1": 40, "speed_km_per_s": 4.5, "lifetime_ps": 38, "percent_of_heat": 2.1}, {"branch": 2, "at": "q = (2/15, 1/15, 1/5)", "equivalent_wavevectors": 16, "frequency_cm-1": 33, "speed_km_per_s": 2.5, "lifetime_ps": 36, "percent_of_heat": 2.1}, {"branch": 3, "at": "q = (1/15, 0, 1/5)", "equivalent_wavevectors": 8, "frequency_cm-1": 30, "speed_km_per_s": 3.3, "lifetime_ps": 27, "percent_of_heat": 1.8}, {"branch": 3, "at": "q = (2/15, 1/15, 1/5)", "equivalent_wavevectors": 16, "frequency_cm-1": 59, "speed_km_per_s": 3.6, "lifetime_ps": 14, "percent_of_heat": 1.6}], "heat_capacity_weighted_anharmonic_linewidth_percent_of_frequency": 3.0, "cubic_forces_at_classical_thermal_displacements_percent_of_harmonic": 15, "four_phonon_percent_of_heat_carrying_phonons_scattering": 10, "tunnelling_percent_of_conductivity": 4}, "ground_state": {"method": "r²SCAN", "program": "dft", "energy_above_hull_meV_per_atom": 0, "magnetic_order": "none"}, "notes_on_the_results": {"notes": ["The conductivity would be 14% higher without four-phonon scattering, and unchanged in the relaxation-time approximation.", "Our own correction for the longest sound waves, which phono3py's mesh samples poorly, gives 7% of the conductivity.", "The grains' walls are taken to scatter every phonon. The conductivity in grains includes 0.24 W/(m K) of tunnelling, which was calculated again with the walls' scattering added to the modes' widths. The values by axis within one grain include tunnelling.", "Tunnelling isn't calculated again for the mean values without four-phonon scattering and with one isotope of each element, but is held at 0.24 W/(m K).", "By the fitted force constants, the lowest optical mode at Γ is 58 cm⁻¹, moving the atoms mostly perpendicular to c, with 95% of its kinetic energy on Bi; and the lowest mode of the waves that double the cell, at Z, is 24 cm⁻¹, moving the atoms mostly perpendicular to c, with 65% of its kinetic energy on Bi and 26% on Lu. Under 40 cm⁻¹ the fit can be off by tens of cm⁻¹, and can hide a weak instability. A mode can be low because its atoms are heavy, so these shares needn't show which atom is held most loosely.", "A separate calculation of its harmonic spectrum, by frozen waves, found no imaginary mode at its own wavevectors."]}, "run_times": {"this_property": ["Drawing of randomly displaced supercells: 1 s on 4 vCPUs (AMD EPYC).", "r²SCAN single point, 80 runs: from 12 s (24 atoms, 12 k-points) to 43 s (40 atoms, 10 k-points) on 4 vCPUs (AMD EPYC), summing to 37 min.", "r²SCAN single point, 14 runs: from 12 s (32 atoms, 18 k-points) to 24 s (40 atoms, 3×3×3 k-mesh) on 16 vCPUs (AMD EPYC), summing to 3.6 min.", "r²SCAN DFPT permittivity and Born charges with their ground state (8 atoms, 100 k-points, further k-points of its own for the field's response): 32 s on 4 vCPUs (AMD EPYC).", "phono3py and FourPhonon, phonon Boltzmann transport with three-phonon scattering and randomly sampled four-phonon processes, after a fit of force constants to given forces (8 atoms, 1,125 three-phonon q-points): 2.3 min on 16 vCPUs (AMD EPYC).", "Together these used 4.1 vCPU-hours."]}}